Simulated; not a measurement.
{"material": "ScRu on InGaAs₂(110)", "family": "metallic compounds on III–V and II–VI semiconductors", "design": {"semiconductor": "InGaAs2", "face": "(110)", "contact": "ScRu"}, "name": "ScRu on InGaAs₂(110)", "semiconductor": "InGaAs2", "semiconductor_face": "(110)", "contact": "ScRu", "contact_structure": "relaxed from COD 1523180", "contact_space_group": "Pm-3m", "spin": "none, so any magnetic order is left out", "terminating_element": null, "segregated_element": null, "method": "Periodic cells of alternating semiconductor and contact, each with two interfaces and its own orientation of the contact, which takes the strain. The learned potential PET-MAD chose each cell's endings and arrangement. Our DFT code then relaxed all but the semiconductor's middle in r²SCAN (PAW, 480 eV). A barrier joins r²SCAN's Fermi level to the bulk's HSE06 band edges through the electrostatic potential in that middle, with spin–orbit coupling in the valence edge. It and the interface energy are means of the cell's two interfaces. The interface energy is against the bulk semiconductor and the strained contact, whose strain energy is the learned potential's, at the chemical potentials given, which are in the middle of any range that is left free, and against the pure element for any added atoms. That with no reservoir has each cell at the potentials that favour it least, of those that the two crystals allow with the difference between the two mixed elements held as given. A relaxation has settled once its forces are under 0.12 eV/Å and the next step promises under 0.03 eV, or once they are under 0.35 eV/Å and two steps have gained under 0.03 eV.", "check_against_measurements": {"summary": "This method failed its comparison with measurements on such contacts. Against 47 published barriers of cleanly laid contacts on III–V crystals, nearly all pure metals and two on an antimony-covered face, it was 0.30 eV off (root mean square), and 0.19 eV too low on average. The difference between two contacts on one crystal was 0.22 eV off, which is worse than the 0.17 eV of predicting none, though the difference between two semiconductors under one metal did beat that. These compounds, the ordered alloys and interface energies are unchecked. So these values are this method's, and aren't known to be a real contact's.", "properties": {}}, "notes": ["arsenic's chemical potential is against its layers as r²SCAN relaxed them, which lie much further apart than in grey arsenic", "every interface is clean and at 0 K; the search lets the outer 3 to 4 Å of each crystal mix, which for a reactive metal can take up most or all of the contact, as that may be only 11 Å thick", "the search is short and can miss the lowest arrangement, and the barriers have no image lowering or band bending", "the k-mesh is shifted to leave out the zone's centre, so states at a band's very edge aren't sampled; a negative barrier means that the Fermi level lies in the band, and its size is rough", "VASP supplied the band edges' small steps from the k-mesh to the true extrema, and the spin–orbit shift", "the two mixed elements' chemical potentials differ as the energies of formation of InAs and GaAs do, or as nearly as the contact allows", "InGaAs₂ is an ordered crystal, which stands for the alloy with equal parts"], "caution": "Some of these results are doubtful; see the notes after them.", "electron_barrier_eV": -0.11, "hole_barrier_eV": 0.63, "hse06_band_gap_eV": 0.52, "interface_energy_J_per_m2": -0.6, "interface_energy_with_no_reservoir_J_per_m2": -0.03, "values_are": "means over the cells", "cells_without_a_result": 0, "barrier_standard_error_eV": 0.12, "barrier_standard_error_is": "from these cells' scatter", "chemical_potentials_against_the_elements_eV": {"In": -0.36, "Ga": -0.49, "As": -0.36, "Sc": -0.58, "Ru": -0.58}, "cells": [{"contact_face": "(100)", "contact_strains_percent": [6.8, 0.4], "area_angstrom2": 98.4, "formula": "As50Ga23In24Ru36Sc49", "electron_barrier_eV": -0.29, "hole_barrier_eV": 0.81, "interface_energy_J_per_m2": -0.76, "depth_of_the_deepest_atom_whose_bonding_differs_from_the_bulks_angstrom": 4.2, "k_mesh": [4, 2, 1], "largest_force_eV_per_angstrom": 0.082, "relaxation_settled": true, "thickest_mixed_layer_angstrom": 1.9, "contact_atoms": 85, "contact_atoms_over_3.6_angstrom_from_the_semiconductors": 52, "structure_from_the_learned_potential": {"lattice_angstrom": [[4.154, 5.92, 0.0], [-12.462, 5.92, 0.0], [-0.171, -2.395, 39.649]], "species": ["Sc", "Sc", "Sc", "Sc", "Sc", "Sc", "Sc", "Sc", "Sc", "Ru", "Ru", "Ru", "Ru", "Ru", "Ru", "Ru", "Ru", "Ru", "Sc", "Sc", "Sc", "Sc", "Sc", "Sc", "Sc", "Sc", "Sc", "As", "As", "As", "As", "Ga", "Ga", "In", "Sc", "As", "Sc", "As", "In", "In", "In", "As", "Ga", "Ga", "Ga", "As", "As", "Ga", "As", "As", "As", "In", "As", "In", "As", "In", "As", "In", "Ga", "As", "Ga", "As", "Ga", "As", "Ga", "As", "As", "In", "As", "In", "As", "In", "As", "In", "Ga", "As", "Ga", "As", "Ga", "As", "Ga", "As", "As", "In", "As", "In", "As", "In", "As", "In", "Ga", "As", "Ga", "As", "Ga", "As", "Ga", "As", "As", "As", "As", "As", "In", "In", "In", "In", "Ga", "Ga", "Ga", "Ga", "As", "As", "As", "As", "In", "In", "In", "Sc", "As", "As", "Sc", "In", "As", "Ga", "As", "As", "As", "As", "Sc", "Sc", "Sc", "Sc", "Sc", "Sc", "Sc", "Sc", "Sc", "Ru", "Ru", "Ru", "Ru", "Ru", "Ru", "Ru", "Ru", "Ru", "Sc", "Sc", "Sc", "Sc", "Sc", "Sc", "Sc", "Sc", "Sc", "Ru", "Ru", "Ru", "Ru", "Ru", "Ru", "Ru", "Ru", "Ru", "Sc", "Sc", "Sc", "Sc", "Sc", "Sc", "Sc", "Sc", "Sc", "Ru", "Ru", "Ru", "Ru", "Ru", "Ru", "Ru", "Ru", "Ru"], "cartesian_positions_angstrom": [[-7.285, 6.138, -15.847], [-10.525, 6.762, -15.823], [-1.3, 1.525, -15.822], [2.397, 4.165, -15.785], [-3.579, 8.772, -15.726], [-0.354, 8.121, -15.747], [-0.835, 4.852, -15.735], [-6.83, 9.409, -15.708], [-4.051, 5.507, -15.693], [0.53, 2.86, -14.19], [-5.854, 4.166, -14.107], [-8.73, 8.114, -14.125], [-9.16, 4.79, -14.122], [-2.651, 3.569, -14.097], [-8.268, 11.342, -14.096], [-5.41, 7.49, -14.075], [-2.182, 6.82, -14.015], [0.993, 6.146, -13.998], [-7.305, 6.178, -12.891], [-10.64, 6.75, -12.786], [-1.258, 1.606, -12.757], [2.317, 4.095, -12.73], [-3.46, 8.768, -12.593], [-4.374, 2.264, -12.626], [-0.844, 4.779, -12.576], [-6.919, 9.426, -12.554], [-4.095, 5.425, -12.445], [-8.978, 4.821, -11.428], [-5.519, 7.387, -11.377], [-2.055, 6.76, -11.337], [-8.915, 8.094, -11.195], [1.286, 6.152, -11.081], [-8.495, 11.726, -10.943], [-2.222, 2.729, -9.852], [-6.761, 5.736, -9.688], [-4.305, 4.476, -9.536], [-10.173, 6.198, -9.616], [-0.015, 4.647, -9.488], [-2.135, 8.578, -9.372], [-5.039, 9.082, -9.14], [-10.244, 9.301, -9.175], [-7.86, 10.342, -8.904], [-4.139, 5.782, -7.314], [-8.379, 5.76, -7.343], [0.052, 5.926, -7.268], [-6.159, 7.246, -7.42], [-2.093, 1.493, -7.42], [-8.364, 11.971, -7.152], [-10.388, 7.368, -7.253], [-2.064, 7.149, -7.228], [-8.308, 4.557, -5.193], [-6.231, 8.88, -5.193], [-4.154, 4.557, -5.193], [-6.231, 2.96, -5.193], [-8.308, 10.478, -5.193], [-10.385, 8.88, -5.193], [0.0, 4.557, -5.193], [-2.077, 2.96, -5.193], [-8.308, 5.92, -3.116], [-6.231, 7.283, -3.116], [-4.154, 5.92, -3.116], [-2.077, 7.283, -3.116], [-12.462, 5.92, -3.116], [-10.385, 7.283, -3.116], [0.0, 5.92, -3.116], [-2.077, 1.363, -3.116], [-8.308, 4.557, -1.038], [-6.231, 8.88, -1.038], [-4.154, 4.557, -1.038], [-6.231, 2.96, -1.038], [-8.308, 10.478, -1.038], [-10.385, 8.88, -1.038], [0.0, 4.557, -1.038], [-2.077, 2.96, -1.038], [-8.308, 5.92, 1.038], [-6.231, 7.283, 1.038], [-4.154, 5.92, 1.038], [-2.077, 7.283, 1.038], [-12.462, 5.92, 1.038], [-10.385, 7.283, 1.038], [0.0, 5.92, 1.038], [-2.077, 1.363, 1.038], [-8.308, 4.557, 3.116], [-6.231, 8.88, 3.116], [-4.154, 4.557, 3.116], [-2.077, 8.88, 3.116], [-8.308, 10.478, 3.116], [-10.385, 8.88, 3.116], [0.0, 4.557, 3.116], [-2.077, 2.96, 3.116], [-8.308, 5.92, 5.193], [-6.231, 7.283, 5.193], [-4.154, 5.92, 5.193], [-2.077, 7.283, 5.193], [-12.462, 5.92, 5.193], [-10.385, 7.283, 5.193], [0.0, 5.92, 5.193], [-2.077, 1.363, 5.193], [-4.157, 4.434, 7.186], [-8.332, 4.537, 7.229], [-0.024, 4.564, 7.313], [-8.284, 10.504, 7.309], [-2.132, 8.835, 7.267], [-6.264, 8.843, 7.309], [-10.382, 8.928, 7.268], [-2.025, 2.891, 7.288], [-4.126, 5.792, 9.15], [-8.364, 5.913, 9.236], [-8.237, 11.899, 9.366], [-0.057, 5.834, 9.457], [2.043, 7.195, 9.361], [-2.081, 7.321, 9.408], [-6.207, 7.286, 9.528], [-10.343, 7.462, 9.469], [-5.33, 10.26, 11.144], [-6.43, 3.813, 11.24], [-2.074, 2.949, 11.327], [-3.885, 7.37, 11.396], [-8.148, 10.523, 11.493], [-0.139, 4.656, 11.663], [-7.74, 7.914, 11.773], [1.693, 2.798, 11.873], [-4.038, 4.735, 11.582], [0.242, 0.615, 13.06], [-8.711, 5.843, 13.25], [-5.428, 8.226, 13.274], [-1.895, 7.658, 13.212], [1.687, 6.981, 13.234], [-0.477, 5.719, 14.36], [-4.055, 3.093, 14.424], [-6.603, 10.294, 14.52], [2.681, 4.818, 14.466], [-3.248, 9.637, 14.519], [-3.804, 6.247, 14.522], [-0.808, 2.631, 14.583], [-10.152, 7.654, 14.657], [-6.974, 6.928, 14.882], [-12.073, 6.329, 15.874], [1.394, 7.058, 15.871], [-1.892, 7.676, 15.904], [-2.319, 4.409, 15.955], [-5.104, 8.34, 16.007], [-8.86, 5.632, 16.048], [0.92, 3.788, 16.037], [-8.361, 8.981, 16.07], [-5.552, 4.974, 16.055], [-0.514, 5.741, 17.583], [-4.184, 3.061, 17.606], [2.727, 5.078, 17.61], [-6.52, 10.296, 17.648], [-3.271, 9.627, 17.641], [-3.724, 6.364, 17.65], [-0.973, 2.417, 17.651], [-10.211, 7.654, 17.712], [-6.964, 7.008, 17.81], [-8.831, 5.689, 19.192], [-5.114, 8.33, 19.187], [-5.577, 5.038, 19.211], [-12.063, 6.363, 19.16], [-8.37, 8.991, 19.211], [1.327, 7.028, 19.126], [0.866, 3.742, 19.176], [-1.886, 7.673, 19.137], [-2.357, 4.392, 19.178], [-6.518, 10.307, 20.751], [-6.977, 7.012, 20.84], [-3.279, 9.648, 20.745], [2.7, 5.056, 20.733], [-10.22, 7.681, 20.782], [-0.523, 5.711, 20.75], [-0.991, 2.426, 20.772], [-3.742, 6.362, 20.785], [-4.208, 3.079, 20.775], [-8.842, 5.707, 22.364], [-5.146, 8.331, 22.366], [-5.588, 5.055, 22.398], [-12.078, 6.365, 22.325], [-8.383, 8.992, 22.353], [1.315, 7.038, 22.346], [0.844, 3.746, 22.368], [-1.9, 7.686, 22.347], [-2.373, 4.4, 22.402]]}, "structure_relaxed_in_r2scan": {"lattice_angstrom": [[4.154, 5.92, 0.0], [-12.462, 5.92, 0.0], [-0.14, -2.404, 39.626]], "species": ["Sc", "Sc", "Sc", "Sc", "Sc", "Sc", "Sc", "Sc", "Sc", "Ru", "Ru", "Ru", "Ru", "Ru", "Ru", "Ru", "Ru", "Ru", "Sc", "Sc", "Sc", "Sc", "Sc", "Sc", "Sc", "Sc", "Sc", "As", "As", "As", "As", "Ga", "Ga", "In", "Sc", "As", "Sc", "As", "In", "In", "In", "As", "Ga", "Ga", "Ga", "As", "As", "Ga", "As", "As", "As", "In", "As", "In", "As", "In", "As", "In", "Ga", "As", "Ga", "As", "Ga", "As", "Ga", "As", "As", "In", "As", "In", "As", "In", "As", "In", "Ga", "As", "Ga", "As", "Ga", "As", "Ga", "As", "As", "In", "As", "In", "As", "In", "As", "In", "Ga", "As", "Ga", "As", "Ga", "As", "Ga", "As", "As", "As", "As", "As", "In", "In", "In", "In", "Ga", "Ga", "Ga", "Ga", "As", "As", "As", "As", "In", "In", "In", "Sc", "As", "As", "Sc", "In", "As", "Ga", "As", "As", "As", "As", "Sc", "Sc", "Sc", "Sc", "Sc", "Sc", "Sc", "Sc", "Sc", "Ru", "Ru", "Ru", "Ru", "Ru", "Ru", "Ru", "Ru", "Ru", "Sc", "Sc", "Sc", "Sc", "Sc", "Sc", "Sc", "Sc", "Sc", "Ru", "Ru", "Ru", "Ru", "Ru", "Ru", "Ru", "Ru", "Ru", "Sc", "Sc", "Sc", "Sc", "Sc", "Sc", "Sc", "Sc", "Sc", "Ru", "Ru", "Ru", "Ru", "Ru", "Ru", "Ru", "Ru", "Ru"], "cartesian_positions_angstrom": [[-7.297, 6.138, -15.841], [-10.534, 6.751, -15.801], [-1.318, 1.514, -15.8], [2.378, 4.16, -15.765], [-3.582, 8.769, -15.733], [-0.362, 8.118, -15.753], [-0.849, 4.855, -15.738], [-6.84, 9.398, -15.706], [-4.053, 5.515, -15.7], [0.511, 2.848, -14.191], [-5.84, 4.167, -14.127], [-8.739, 8.106, -14.131], [-9.165, 4.786, -14.142], [-2.641, 3.548, -14.126], [-8.286, 11.336, -14.111], [-5.407, 7.493, -14.104], [-2.177, 6.823, -14.058], [0.998, 6.135, -14.016], [-7.293, 6.168, -12.903], [-10.651, 6.744, -12.778], [-1.239, 1.594, -12.746], [2.314, 4.082, -12.699], [-3.451, 8.772, -12.611], [-4.356, 2.268, -12.648], [-0.868, 4.77, -12.604], [-6.913, 9.407, -12.556], [-4.085, 5.436, -12.469], [-8.972, 4.823, -11.427], [-5.512, 7.369, -11.374], [-2.023, 6.772, -11.332], [-8.92, 8.092, -11.198], [1.213, 6.163, -11.09], [-8.49, 11.678, -10.946], [-2.209, 2.723, -9.866], [-6.753, 5.723, -9.709], [-4.318, 4.46, -9.487], [-10.211, 6.23, -9.642], [-0.031, 4.62, -9.463], [-2.155, 8.584, -9.362], [-5.013, 9.107, -9.132], [-10.242, 9.317, -9.196], [-7.857, 10.339, -8.86], [-4.159, 5.776, -7.326], [-8.366, 5.789, -7.357], [0.058, 5.916, -7.29], [-6.159, 7.266, -7.4], [-2.094, 1.491, -7.401], [-8.347, 11.991, -7.151], [-10.385, 7.385, -7.246], [-2.071, 7.141, -7.217], [-8.308, 4.557, -5.193], [-6.231, 8.88, -5.193], [-4.154, 4.557, -5.193], [-6.231, 2.96, -5.193], [-8.308, 10.478, -5.193], [-10.385, 8.88, -5.193], [0.0, 4.557, -5.193], [-2.077, 2.96, -5.193], [-8.308, 5.92, -3.116], [-6.231, 7.283, -3.116], [-4.154, 5.92, -3.116], [-2.077, 7.283, -3.116], [-12.462, 5.92, -3.116], [-10.385, 7.283, -3.116], [0.0, 5.92, -3.116], [-2.077, 1.363, -3.116], [-8.308, 4.557, -1.038], [-6.231, 8.88, -1.038], [-4.154, 4.557, -1.038], [-6.231, 2.96, -1.038], [-8.308, 10.478, -1.038], [-10.385, 8.88, -1.038], [0.0, 4.557, -1.038], [-2.077, 2.96, -1.038], [-8.308, 5.92, 1.038], [-6.231, 7.283, 1.038], [-4.154, 5.92, 1.038], [-2.077, 7.283, 1.038], [-12.462, 5.92, 1.038], [-10.385, 7.283, 1.038], [0.0, 5.92, 1.038], [-2.077, 1.363, 1.038], [-8.308, 4.557, 3.116], [-6.231, 8.88, 3.116], [-4.154, 4.557, 3.116], [-2.077, 8.88, 3.116], [-8.308, 10.478, 3.116], [-10.385, 8.88, 3.116], [0.0, 4.557, 3.116], [-2.077, 2.96, 3.116], [-8.308, 5.92, 5.193], [-6.231, 7.283, 5.193], [-4.154, 5.92, 5.193], [-2.077, 7.283, 5.193], [-12.462, 5.92, 5.193], [-10.385, 7.283, 5.193], [0.0, 5.92, 5.193], [-2.077, 1.363, 5.193], [-4.163, 4.441, 7.174], [-8.36, 4.54, 7.209], [-0.044, 4.575, 7.279], [-8.284, 10.504, 7.275], [-2.146, 8.846, 7.28], [-6.27, 8.814, 7.353], [-10.398, 8.953, 7.257], [-2.041, 2.886, 7.308], [-4.134, 5.779, 9.165], [-8.47, 5.945, 9.221], [-8.227, 11.917, 9.335], [-0.073, 5.805, 9.453], [2.027, 7.184, 9.364], [-2.081, 7.31, 9.392], [-6.26, 7.22, 9.537], [-10.398, 7.527, 9.436], [-5.285, 10.3, 11.141], [-6.376, 3.802, 11.288], [-2.101, 2.952, 11.339], [-3.908, 7.442, 11.392], [-8.083, 10.585, 11.431], [-0.148, 4.637, 11.639], [-7.737, 8.014, 11.854], [1.71, 2.805, 11.898], [-4.021, 4.781, 11.595], [0.28, 0.615, 13.077], [-8.715, 5.874, 13.258], [-5.403, 8.236, 13.314], [-1.891, 7.64, 13.237], [1.692, 6.992, 13.234], [-0.469, 5.714, 14.367], [-4.053, 3.082, 14.462], [-6.597, 10.291, 14.55], [2.684, 4.822, 14.462], [-3.249, 9.647, 14.513], [-3.818, 6.228, 14.505], [-0.791, 2.616, 14.608], [-10.136, 7.679, 14.654], [-6.972, 6.927, 14.891], [-12.071, 6.323, 15.919], [1.41, 7.056, 15.9], [-1.879, 7.674, 15.926], [-2.316, 4.417, 15.973], [-5.094, 8.342, 16.024], [-8.858, 5.636, 16.07], [0.931, 3.782, 16.053], [-8.362, 8.988, 16.093], [-5.544, 4.974, 16.062], [-0.508, 5.75, 17.579], [-4.178, 3.054, 17.61], [2.727, 5.082, 17.618], [-6.518, 10.295, 17.66], [-3.261, 9.628, 17.639], [-3.718, 6.375, 17.637], [-0.969, 2.414, 17.663], [-10.207, 7.639, 17.698], [-6.964, 7.006, 17.802], [-8.824, 5.689, 19.194], [-5.115, 8.328, 19.183], [-5.575, 5.037, 19.21], [-12.064, 6.362, 19.162], [-8.368, 8.993, 19.209], [1.333, 7.022, 19.134], [0.873, 3.729, 19.182], [-1.88, 7.674, 19.14], [-2.353, 4.386, 19.178], [-6.501, 10.3, 20.752], [-6.969, 7.013, 20.831], [-3.291, 9.654, 20.735], [2.709, 5.044, 20.736], [-10.2, 7.662, 20.776], [-0.518, 5.7, 20.737], [-0.983, 2.41, 20.766], [-3.744, 6.368, 20.766], [-4.204, 3.068, 20.765], [-8.823, 5.704, 22.362], [-5.127, 8.322, 22.36], [-5.572, 5.044, 22.375], [-12.064, 6.353, 22.314], [-8.371, 8.984, 22.358], [1.326, 7.021, 22.33], [0.857, 3.73, 22.358], [-1.89, 7.684, 22.326], [-2.356, 4.392, 22.375]]}}, {"contact_face": "(100)", "contact_strains_percent": [6.5, 0.6], "area_angstrom2": 98.4, "formula": "As51Ga24In24Ru36Sc46", "electron_barrier_eV": 0.13, "hole_barrier_eV": 0.39, "interface_energy_J_per_m2": -0.55, "rough_electron_barriers_at_the_semiconductors_upper_and_lower_faces_from_the_field_in_its_middle_eV": [-0.01, 0.26], "k_mesh": [4, 4, 1], "largest_force_eV_per_angstrom": 0.039, "relaxation_settled": true, "thickest_mixed_layer_angstrom": 1.0, "contact_atoms": 82, "contact_atoms_over_3.6_angstrom_from_the_semiconductors": 51, "structure_from_the_learned_potential": {"lattice_angstrom": [[8.308, 5.92, 0.0], [-8.308, 5.92, 0.0], [-1.234, 3.232, 39.792]], "species": ["Sc", "Sc", "Sc", "Sc", "Sc", "Sc", "Sc", "Sc", "Sc", "Ru", "Ru", "Ru", "Ru", "Ru", "Ru", "Ru", "Ru", "Ru", "Sc", "Sc", "Sc", "Sc", "Sc", "Sc", "Sc", "Sc", "Sc", "As", "As", "As", "As", "As", "In", "In", "As", "Sc", "Ga", "In", "Ga", "Ga", "As", "Ga", "As", "In", "In", "As", "As", "As", "As", "In", "In", "Ga", "Ga", "Ga", "Ga", "As", "As", "As", "As", "As", "In", "As", "In", "As", "In", "As", "In", "Ga", "As", "Ga", "As", "Ga", "As", "Ga", "As", "As", "In", "As", "In", "As", "In", "As", "In", "Ga", "As", "Ga", "As", "Ga", "As", "Ga", "As", "As", "In", "As", "In", "As", "In", "As", "In", "Ga", "As", "Ga", "As", "Ga", "As", "Ga", "As", "As", "As", "As", "As", "In", "In", "In", "In", "Ga", "Ga", "Ga", "Ga", "As", "As", "As", "In", "As", "As", "As", "As", "Sc", "Sc", "Sc", "Sc", "Sc", "Sc", "Sc", "Sc", "Sc", "Ru", "Ru", "Ru", "Ru", "Ru", "Ru", "Ru", "Ru", "Ru", "Sc", "Sc", "Sc", "Sc", "Sc", "Sc", "Sc", "Sc", "Sc", "Ru", "Ru", "Ru", "Ru", "Ru", "Ru", "Ru", "Ru", "Ru", "Sc", "Sc", "Sc", "Sc", "Sc", "Sc", "Sc", "Sc", "Sc", "Ru", "Ru", "Ru", "Ru", "Ru", "Ru", "Ru", "Ru", "Ru"], "cartesian_positions_angstrom": [[0.392, 8.398, -18.469], [5.93, 4.452, -18.422], [-4.227, 7.751, -18.402], [-6.058, 5.121, -18.417], [1.312, 3.81, -18.367], [-0.504, 1.184, -18.374], [3.16, 6.432, -18.374], [-1.458, 5.77, -18.308], [-3.285, 3.157, -18.32], [-0.097, 10.737, -16.797], [5.502, 6.775, -16.775], [2.737, 8.734, -16.749], [0.847, 6.131, -16.722], [-3.728, 5.388, -16.7], [3.633, 4.162, -16.708], [-1.926, 8.073, -16.654], [1.758, 1.519, -16.642], [-1.017, 3.469, -16.617], [0.42, 8.45, -15.504], [-4.169, 7.663, -15.411], [5.911, 4.57, -15.389], [-6.107, 5.088, -15.386], [1.302, 3.986, -15.321], [-0.56, 1.136, -15.284], [3.245, 6.48, -15.245], [-1.482, 5.712, -15.12], [-3.314, 3.081, -15.116], [3.693, 3.936, -13.871], [0.884, 6.472, -13.822], [-4.054, 5.343, -13.724], [-0.78, 3.355, -13.742], [0.007, 10.52, -13.646], [1.878, 1.783, -13.552], [-1.858, 8.351, -13.462], [4.474, 7.427, -12.888], [2.219, 8.734, -12.817], [-1.637, 1.834, -11.906], [3.188, 5.476, -11.632], [-0.035, 11.83, -11.312], [-3.992, 5.884, -11.253], [-1.837, 7.172, -11.187], [0.604, 6.376, -11.089], [-6.156, 7.104, -11.091], [1.932, 8.69, -9.627], [-1.969, 2.981, -9.556], [-4.188, 4.359, -9.354], [0.078, 4.663, -9.301], [-0.017, 10.461, -9.28], [4.161, 4.568, -9.302], [-2.088, 8.913, -9.252], [2.077, 3.008, -9.167], [-4.165, 5.835, -7.297], [4.169, 5.977, -7.259], [-0.029, 11.863, -7.236], [0.028, 5.954, -7.219], [6.256, 7.357, -7.362], [2.082, 7.341, -7.335], [-2.102, 7.242, -7.251], [-6.222, 7.221, -7.218], [-4.154, 4.557, -5.193], [2.077, 8.88, -5.193], [0.0, 10.478, -5.193], [-2.077, 8.88, -5.193], [0.0, 4.557, -5.193], [-2.077, 2.96, -5.193], [4.154, 4.557, -5.193], [2.077, 2.96, -5.193], [-4.154, 5.92, -3.116], [2.077, 7.283, -3.116], [-8.308, 5.92, -3.116], [-2.077, 7.283, -3.116], [0.0, 5.92, -3.116], [6.231, 7.283, -3.116], [4.154, 5.92, -3.116], [-6.231, 7.283, -3.116], [-4.154, 4.557, -1.038], [2.077, 8.88, -1.038], [0.0, 10.478, -1.038], [-2.077, 8.88, -1.038], [0.0, 4.557, -1.038], [-2.077, 2.96, -1.038], [4.154, 4.557, -1.038], [2.077, 2.96, -1.038], [-4.154, 5.92, 1.038], [2.077, 7.283, 1.038], [-8.308, 5.92, 1.038], [-2.077, 7.283, 1.038], [0.0, 5.92, 1.038], [6.231, 7.283, 1.038], [4.154, 5.92, 1.038], [-6.231, 7.283, 1.038], [-4.154, 4.557, 3.116], [2.077, 8.88, 3.116], [0.0, 10.478, 3.116], [-2.077, 8.88, 3.116], [0.0, 4.557, 3.116], [-2.077, 2.96, 3.116], [4.154, 4.557, 3.116], [2.077, 2.96, 3.116], [-4.154, 5.92, 5.193], [2.077, 7.283, 5.193], [-8.308, 5.92, 5.193], [-2.077, 7.283, 5.193], [0.0, 5.92, 5.193], [6.231, 7.283, 5.193], [4.154, 5.92, 5.193], [-6.231, 7.283, 5.193], [-4.092, 4.373, 7.079], [4.136, 4.461, 7.177], [-0.02, 4.48, 7.168], [-0.041, 10.52, 7.292], [2.01, 8.899, 7.269], [2.059, 2.836, 7.382], [-2.044, 8.806, 7.409], [-2.034, 2.756, 7.444], [-4.003, 5.746, 9.022], [-0.039, 6.027, 9.028], [3.616, 5.849, 9.046], [0.353, 11.615, 9.48], [1.932, 7.493, 9.516], [-5.956, 7.158, 9.548], [-2.162, 7.249, 9.604], [-1.373, 1.876, 10.072], [5.165, 5.377, 10.804], [-4.0, 3.999, 10.806], [0.603, 4.45, 10.826], [-0.218, 9.476, 10.81], [0.24, 7.017, 11.964], [-2.582, 8.9, 11.958], [-4.463, 6.413, 12.057], [1.193, 2.189, 12.019], [2.022, 9.649, 12.136], [2.878, 4.94, 12.169], [-1.72, 4.401, 12.136], [4.615, 7.672, 12.188], [7.481, 5.741, 12.19], [-0.33, 9.326, 13.502], [0.574, 4.718, 13.514], [-1.295, 2.107, 13.51], [5.149, 5.369, 13.548], [-2.173, 6.711, 13.533], [3.368, 2.72, 13.561], [-4.041, 4.12, 13.572], [2.401, 7.34, 13.604], [-6.773, 6.03, 13.597], [-2.649, 9.006, 15.156], [0.1, 7.034, 15.159], [1.017, 2.432, 15.164], [-4.498, 6.38, 15.206], [-1.73, 4.4, 15.198], [1.945, 9.674, 15.224], [2.868, 5.052, 15.228], [7.463, 5.724, 15.214], [4.728, 7.698, 15.225], [-4.052, 4.078, 16.716], [-2.202, 6.706, 16.732], [-0.371, 9.33, 16.702], [-1.282, 2.104, 16.714], [0.564, 4.729, 16.709], [2.402, 7.363, 16.736], [-6.825, 6.052, 16.726], [3.329, 2.754, 16.735], [5.178, 5.375, 16.712], [-1.752, 4.411, 18.309], [0.096, 7.036, 18.302], [1.94, 9.667, 18.314], [1.022, 2.427, 18.286], [2.865, 5.06, 18.311], [4.71, 7.696, 18.298], [-4.514, 6.374, 18.329], [-2.676, 9.0, 18.318], [7.478, 5.712, 18.278], [-4.061, 4.078, 19.885], [-2.221, 6.71, 19.933], [-0.378, 9.327, 19.9], [-1.293, 2.104, 19.865], [0.552, 4.733, 19.899], [2.393, 7.366, 19.904], [-6.827, 6.045, 19.877], [3.326, 2.752, 19.916], [5.16, 5.377, 19.891]]}, "structure_relaxed_in_r2scan": {"lattice_angstrom": [[8.308, 5.92, 0.0], [-8.308, 5.92, 0.0], [-1.216, 3.231, 39.748]], "species": ["Sc", "Sc", "Sc", "Sc", "Sc", "Sc", "Sc", "Sc", "Sc", "Ru", "Ru", "Ru", "Ru", "Ru", "Ru", "Ru", "Ru", "Ru", "Sc", "Sc", "Sc", "Sc", "Sc", "Sc", "Sc", "Sc", "Sc", "As", "As", "As", "As", "As", "In", "In", "As", "Sc", "Ga", "In", "Ga", "Ga", "As", "Ga", "As", "In", "In", "As", "As", "As", "As", "In", "In", "Ga", "Ga", "Ga", "Ga", "As", "As", "As", "As", "As", "In", "As", "In", "As", "In", "As", "In", "Ga", "As", "Ga", "As", "Ga", "As", "Ga", "As", "As", "In", "As", "In", "As", "In", "As", "In", "Ga", "As", "Ga", "As", "Ga", "As", "Ga", "As", "As", "In", "As", "In", "As", "In", "As", "In", "Ga", "As", "Ga", "As", "Ga", "As", "Ga", "As", "As", "As", "As", "As", "In", "In", "In", "In", "Ga", "Ga", "Ga", "Ga", "As", "As", "As", "In", "As", "As", "As", "As", "Sc", "Sc", "Sc", "Sc", "Sc", "Sc", "Sc", "Sc", "Sc", "Ru", "Ru", "Ru", "Ru", "Ru", "Ru", "Ru", "Ru", "Ru", "Sc", "Sc", "Sc", "Sc", "Sc", "Sc", "Sc", "Sc", "Sc", "Ru", "Ru", "Ru", "Ru", "Ru", "Ru", "Ru", "Ru", "Ru", "Sc", "Sc", "Sc", "Sc", "Sc", "Sc", "Sc", "Sc", "Sc", "Ru", "Ru", "Ru", "Ru", "Ru", "Ru", "Ru", "Ru", "Ru"], "cartesian_positions_angstrom": [[0.386, 8.399, -18.458], [5.925, 4.446, -18.404], [-4.226, 7.75, -18.395], [-6.066, 5.118, -18.413], [1.315, 3.802, -18.374], [-0.524, 1.185, -18.37], [3.149, 6.432, -18.368], [-1.451, 5.764, -18.317], [-3.293, 3.144, -18.321], [-0.101, 10.739, -16.809], [5.49, 6.775, -16.755], [2.736, 8.733, -16.757], [0.841, 6.133, -16.738], [-3.74, 5.384, -16.721], [3.647, 4.146, -16.72], [-1.918, 8.076, -16.682], [1.751, 1.519, -16.683], [-1.005, 3.447, -16.642], [0.426, 8.462, -15.522], [-4.168, 7.662, -15.421], [5.92, 4.569, -15.37], [-6.106, 5.092, -15.404], [1.308, 3.969, -15.321], [-0.547, 1.133, -15.298], [3.23, 6.49, -15.265], [-1.459, 5.706, -15.15], [-3.318, 3.071, -15.125], [3.692, 3.922, -13.885], [0.884, 6.449, -13.894], [-4.047, 5.366, -13.739], [-0.793, 3.36, -13.758], [0.025, 10.517, -13.67], [1.879, 1.742, -13.557], [-1.825, 8.298, -13.493], [4.479, 7.399, -12.898], [2.233, 8.746, -12.889], [-1.631, 1.839, -11.892], [3.15, 5.448, -11.656], [-0.046, 11.839, -11.31], [-3.976, 5.911, -11.245], [-1.811, 7.176, -11.182], [0.603, 6.347, -11.039], [-6.154, 7.109, -11.095], [1.933, 8.679, -9.665], [-1.998, 2.99, -9.547], [-4.208, 4.378, -9.346], [0.054, 4.651, -9.26], [-0.002, 10.466, -9.263], [4.168, 4.587, -9.302], [-2.077, 8.922, -9.25], [2.084, 3.02, -9.17], [-4.168, 5.852, -7.294], [4.155, 5.985, -7.25], [-0.035, 11.868, -7.238], [0.036, 5.961, -7.205], [6.243, 7.356, -7.352], [2.082, 7.355, -7.333], [-2.101, 7.244, -7.24], [-6.229, 7.23, -7.216], [-4.154, 4.557, -5.193], [2.077, 8.88, -5.193], [0.0, 10.478, -5.193], [-2.077, 8.88, -5.193], [0.0, 4.557, -5.193], [-2.077, 2.96, -5.193], [4.154, 4.557, -5.193], [2.077, 2.96, -5.193], [-4.154, 5.92, -3.116], [2.077, 7.283, -3.116], [-8.308, 5.92, -3.116], [-2.077, 7.283, -3.116], [0.0, 5.92, -3.116], [6.231, 7.283, -3.116], [4.154, 5.92, -3.116], [-6.231, 7.283, -3.116], [-4.154, 4.557, -1.038], [2.077, 8.88, -1.038], [0.0, 10.478, -1.038], [-2.077, 8.88, -1.038], [0.0, 4.557, -1.038], [-2.077, 2.96, -1.038], [4.154, 4.557, -1.038], [2.077, 2.96, -1.038], [-4.154, 5.92, 1.038], [2.077, 7.283, 1.038], [-8.308, 5.92, 1.038], [-2.077, 7.283, 1.038], [0.0, 5.92, 1.038], [6.231, 7.283, 1.038], [4.154, 5.92, 1.038], [-6.231, 7.283, 1.038], [-4.154, 4.557, 3.116], [2.077, 8.88, 3.116], [0.0, 10.478, 3.116], [-2.077, 8.88, 3.116], [0.0, 4.557, 3.116], [-2.077, 2.96, 3.116], [4.154, 4.557, 3.116], [2.077, 2.96, 3.116], [-4.154, 5.92, 5.193], [2.077, 7.283, 5.193], [-8.308, 5.92, 5.193], [-2.077, 7.283, 5.193], [0.0, 5.92, 5.193], [6.231, 7.283, 5.193], [4.154, 5.92, 5.193], [-6.231, 7.283, 5.193], [-4.091, 4.386, 7.082], [4.15, 4.468, 7.175], [-0.011, 4.482, 7.161], [-0.037, 10.528, 7.297], [2.014, 8.911, 7.27], [2.075, 2.838, 7.391], [-2.04, 8.801, 7.42], [-2.028, 2.758, 7.45], [-4.014, 5.744, 9.045], [-0.027, 6.03, 9.029], [3.591, 5.849, 9.052], [0.328, 11.673, 9.483], [1.925, 7.514, 9.528], [-5.943, 7.168, 9.556], [-2.151, 7.225, 9.605], [-1.431, 1.898, 10.067], [5.141, 5.377, 10.812], [-3.994, 3.989, 10.816], [0.587, 4.429, 10.811], [-0.218, 9.496, 10.811], [0.2, 7.026, 11.957], [-2.585, 8.925, 11.972], [-4.48, 6.418, 12.064], [1.172, 2.189, 12.035], [2.009, 9.659, 12.139], [2.855, 4.932, 12.189], [-1.725, 4.368, 12.154], [4.586, 7.659, 12.192], [7.474, 5.752, 12.186], [-0.33, 9.325, 13.513], [0.569, 4.715, 13.517], [-1.302, 2.1, 13.531], [5.143, 5.37, 13.559], [-2.17, 6.718, 13.526], [3.373, 2.713, 13.561], [-4.045, 4.116, 13.572], [2.377, 7.344, 13.592], [-6.763, 6.03, 13.592], [-2.638, 9.015, 15.148], [0.102, 7.03, 15.141], [1.008, 2.432, 15.157], [-4.492, 6.372, 15.19], [-1.732, 4.402, 15.191], [1.945, 9.677, 15.21], [2.871, 5.056, 15.221], [7.468, 5.722, 15.202], [4.731, 7.7, 15.216], [-4.051, 4.088, 16.708], [-2.208, 6.714, 16.724], [-0.361, 9.329, 16.694], [-1.28, 2.108, 16.704], [0.569, 4.731, 16.694], [2.409, 7.366, 16.732], [-6.829, 6.056, 16.72], [3.331, 2.752, 16.735], [5.177, 5.381, 16.7], [-1.738, 4.407, 18.29], [0.098, 7.031, 18.267], [1.94, 9.666, 18.29], [1.011, 2.436, 18.263], [2.872, 5.062, 18.29], [4.718, 7.689, 18.281], [-4.509, 6.376, 18.306], [-2.666, 9.011, 18.29], [7.471, 5.711, 18.26], [-4.059, 4.074, 19.852], [-2.212, 6.713, 19.891], [-0.363, 9.323, 19.867], [-1.291, 2.104, 19.846], [0.564, 4.741, 19.876], [2.399, 7.365, 19.867], [-6.822, 6.042, 19.845], [3.342, 2.75, 19.892], [5.172, 5.373, 19.869]]}}, {"contact_face": "(210)", "contact_strains_percent": [6.5, 1.3], "area_angstrom2": 73.8, "formula": "As39Ga19In18Ru23Sc29", "electron_barrier_eV": -0.17, "hole_barrier_eV": 0.69, "interface_energy_J_per_m2": -0.5, "k_mesh": [4, 4, 1], "largest_force_eV_per_angstrom": 0.069, "relaxation_settled": true, "thickest_mixed_layer_angstrom": 2.6, "contact_atoms": 52, "contact_atoms_over_3.6_angstrom_from_the_semiconductors": 25, "structure_from_the_learned_potential": {"lattice_angstrom": [[4.154, 5.92, 0.0], [-8.308, 5.92, 0.0], [2.541, 0.147, 37.767]], "species": ["Sc", "Sc", "Sc", "Ru", "Ru", "Ru", "Sc", "Sc", "Sc", "Ga", "Ru", "Ru", "Sc", "Sc", "Sc", "As", "As", "Ga", "As", "As", "In", "As", "In", "As", "In", "Ga", "Ga", "As", "Ga", "As", "As", "As", "In", "As", "In", "As", "In", "Ga", "As", "Ga", "As", "Ga", "As", "As", "In", "As", "In", "As", "In", "Ga", "As", "Ga", "As", "Ga", "As", "As", "In", "As", "In", "As", "In", "Ga", "As", "Ga", "As", "Ga", "As", "As", "As", "As", "In", "In", "In", "Ga", "Ga", "Ga", "As", "As", "As", "As", "In", "Ga", "In", "Sc", "Sc", "In", "As", "As", "As", "Ga", "As", "As", "Sc", "Sc", "Sc", "Ru", "Ru", "Ru", "Sc", "Sc", "Sc", "Ru", "Ru", "Ru", "Sc", "Sc", "Sc", "Ru", "Ru", "Ru", "Sc", "Sc", "Sc", "Ru", "Ru", "Ru", "Sc", "Sc", "Sc", "Ru", "Ru", "Ru", "Sc", "Sc", "Sc", "Ru", "Ru", "Ru"], "cartesian_positions_angstrom": [[-0.163, 7.373, -14.751], [2.871, 5.203, -14.769], [-2.845, 9.276, -14.641], [-1.74, 2.002, -13.853], [-7.166, 6.086, -13.836], [-4.438, 4.166, -13.802], [-4.496, 6.984, -13.501], [1.04, 2.896, -13.346], [-1.752, 4.971, -13.276], [1.128, 5.667, -12.917], [-4.739, 9.611, -12.465], [-2.073, 7.618, -12.24], [0.466, 8.612, -11.83], [-2.179, 10.385, -11.805], [3.591, 6.265, -11.732], [-1.071, 2.948, -11.635], [-6.136, 7.182, -11.439], [-3.665, 5.823, -11.24], [-0.268, 6.225, -10.986], [-4.056, 10.51, -9.545], [-2.328, 8.326, -9.668], [-4.309, 4.419, -9.312], [-6.208, 9.024, -9.488], [-0.042, 4.655, -9.118], [-2.09, 2.995, -9.152], [-4.061, 11.772, -7.328], [-4.198, 5.904, -7.256], [-6.221, 7.346, -7.376], [0.002, 6.015, -7.13], [-2.118, 7.28, -7.295], [2.148, 7.221, -7.228], [-4.154, 4.557, -5.193], [-2.077, 8.88, -5.193], [-4.154, 10.478, -5.193], [-6.231, 8.88, -5.193], [0.0, 4.557, -5.193], [-2.077, 2.96, -5.193], [-4.154, 5.92, -3.116], [-2.077, 7.283, -3.116], [-8.308, 5.92, -3.116], [-6.231, 7.283, -3.116], [0.0, 5.92, -3.116], [2.077, 7.283, -3.116], [-4.154, 4.557, -1.038], [-2.077, 8.88, -1.038], [-4.154, 10.478, -1.038], [-6.231, 8.88, -1.038], [0.0, 4.557, -1.038], [-2.077, 2.96, -1.038], [-4.154, 5.92, 1.038], [-2.077, 7.283, 1.038], [-8.308, 5.92, 1.038], [-6.231, 7.283, 1.038], [0.0, 5.92, 1.038], [2.077, 7.283, 1.038], [-4.154, 4.557, 3.116], [-2.077, 8.88, 3.116], [-4.154, 10.478, 3.116], [-6.231, 8.88, 3.116], [0.0, 4.557, 3.116], [-2.077, 2.96, 3.116], [-4.154, 5.92, 5.193], [-2.077, 7.283, 5.193], [-8.308, 5.92, 5.193], [-6.231, 7.283, 5.193], [0.0, 5.92, 5.193], [2.077, 7.283, 5.193], [-4.147, 10.407, 7.199], [-4.125, 4.556, 7.289], [-0.031, 4.547, 7.279], [-6.275, 8.898, 7.237], [-2.088, 2.911, 7.343], [-2.018, 8.84, 7.286], [-4.195, 11.889, 9.117], [-4.215, 5.964, 9.31], [0.007, 5.737, 9.414], [-6.284, 7.312, 9.312], [2.036, 7.296, 9.541], [-1.997, 7.289, 9.417], [-4.197, 10.471, 11.202], [-5.904, 3.55, 11.078], [0.045, 4.342, 11.544], [-6.036, 8.519, 11.702], [0.32, 7.508, 11.842], [-0.596, 1.424, 11.95], [-3.866, 5.719, 12.001], [-2.1, 3.616, 12.731], [1.394, 5.756, 13.406], [-1.766, 7.622, 13.451], [-3.945, 10.201, 13.66], [-5.36, 4.963, 14.402], [0.125, 1.089, 14.469], [-2.72, 5.492, 14.788], [-0.069, 3.817, 14.677], [-5.468, 7.744, 14.676], [-0.244, 6.556, 15.174], [-2.893, 8.639, 15.298], [2.578, 4.75, 15.304], [2.288, 7.399, 16.193], [-0.323, 9.188, 16.232], [-7.242, 5.361, 16.327], [-4.595, 6.167, 16.713], [0.932, 2.259, 16.693], [-1.813, 4.202, 16.821], [0.78, 4.966, 17.546], [-2.046, 6.943, 17.564], [-4.787, 8.923, 17.549], [3.377, 5.804, 18.192], [0.624, 7.727, 18.214], [-2.116, 9.708, 18.216], [-0.859, 2.626, 18.942], [-3.665, 4.618, 18.93], [-6.418, 6.615, 18.951], [1.75, 3.437, 19.607], [-1.011, 5.401, 19.618], [-3.801, 7.378, 19.597], [1.627, 6.184, 20.317], [-1.156, 8.168, 20.319], [-3.946, 10.164, 20.296], [0.088, 1.085, 21.028], [-2.681, 3.062, 21.014], [-5.409, 5.018, 21.0], [-0.034, 3.858, 21.724], [-2.819, 5.8, 21.676], [-5.612, 7.812, 21.698], [2.586, 4.672, 22.517], [-0.157, 6.615, 22.427], [-2.982, 8.584, 22.37]]}, "structure_relaxed_in_r2scan": {"lattice_angstrom": [[4.154, 5.92, 0.0], [-8.308, 5.92, 0.0], [2.572, 0.197, 37.721]], "species": ["Sc", "Sc", "Sc", "Ru", "Ru", "Ru", "Sc", "Sc", "Sc", "Ga", "Ru", "Ru", "Sc", "Sc", "Sc", "As", "As", "Ga", "As", "As", "In", "As", "In", "As", "In", "Ga", "Ga", "As", "Ga", "As", "As", "As", "In", "As", "In", "As", "In", "Ga", "As", "Ga", "As", "Ga", "As", "As", "In", "As", "In", "As", "In", "Ga", "As", "Ga", "As", "Ga", "As", "As", "In", "As", "In", "As", "In", "Ga", "As", "Ga", "As", "Ga", "As", "As", "As", "As", "In", "In", "In", "Ga", "Ga", "Ga", "As", "As", "As", "As", "In", "Ga", "In", "Sc", "Sc", "In", "As", "As", "As", "Ga", "As", "As", "Sc", "Sc", "Sc", "Ru", "Ru", "Ru", "Sc", "Sc", "Sc", "Ru", "Ru", "Ru", "Sc", "Sc", "Sc", "Ru", "Ru", "Ru", "Sc", "Sc", "Sc", "Ru", "Ru", "Ru", "Sc", "Sc", "Sc", "Ru", "Ru", "Ru", "Sc", "Sc", "Sc", "Ru", "Ru", "Ru"], "cartesian_positions_angstrom": [[-0.169, 7.351, -14.726], [2.857, 5.199, -14.787], [-2.838, 9.238, -14.639], [-1.767, 1.966, -13.876], [-7.169, 6.055, -13.866], [-4.446, 4.156, -13.82], [-4.493, 6.957, -13.511], [1.018, 2.873, -13.376], [-1.75, 4.97, -13.253], [1.151, 5.607, -12.88], [-4.733, 9.574, -12.543], [-2.134, 7.655, -12.241], [0.466, 8.601, -11.839], [-2.164, 10.387, -11.809], [3.596, 6.262, -11.772], [-1.078, 2.921, -11.638], [-6.118, 7.205, -11.436], [-3.682, 5.861, -11.204], [-0.267, 6.204, -11.019], [-4.045, 10.53, -9.533], [-2.322, 8.351, -9.655], [-4.312, 4.427, -9.3], [-6.186, 9.025, -9.488], [-0.013, 4.67, -9.113], [-2.069, 3.03, -9.151], [-4.061, 11.778, -7.34], [-4.19, 5.902, -7.262], [-6.219, 7.349, -7.358], [0.012, 6.032, -7.137], [-2.116, 7.279, -7.28], [2.155, 7.237, -7.221], [-4.154, 4.557, -5.193], [-2.077, 8.88, -5.193], [-4.154, 10.478, -5.193], [-6.231, 8.88, -5.193], [0.0, 4.557, -5.193], [-2.077, 2.96, -5.193], [-4.154, 5.92, -3.116], [-2.077, 7.283, -3.116], [-8.308, 5.92, -3.116], [-6.231, 7.283, -3.116], [0.0, 5.92, -3.116], [2.077, 7.283, -3.116], [-4.154, 4.557, -1.038], [-2.077, 8.88, -1.038], [-4.154, 10.478, -1.038], [-6.231, 8.88, -1.038], [0.0, 4.557, -1.038], [-2.077, 2.96, -1.038], [-4.154, 5.92, 1.038], [-2.077, 7.283, 1.038], [-8.308, 5.92, 1.038], [-6.231, 7.283, 1.038], [0.0, 5.92, 1.038], [2.077, 7.283, 1.038], [-4.154, 4.557, 3.116], [-2.077, 8.88, 3.116], [-4.154, 10.478, 3.116], [-6.231, 8.88, 3.116], [0.0, 4.557, 3.116], [-2.077, 2.96, 3.116], [-4.154, 5.92, 5.193], [-2.077, 7.283, 5.193], [-8.308, 5.92, 5.193], [-6.231, 7.283, 5.193], [0.0, 5.92, 5.193], [2.077, 7.283, 5.193], [-4.143, 10.415, 7.197], [-4.121, 4.587, 7.293], [-0.035, 4.546, 7.254], [-6.274, 8.895, 7.256], [-2.095, 2.912, 7.357], [-2.002, 8.863, 7.279], [-4.208, 11.883, 9.131], [-4.191, 6.033, 9.318], [-0.002, 5.732, 9.411], [-6.307, 7.324, 9.331], [2.032, 7.294, 9.536], [-1.995, 7.288, 9.364], [-4.195, 10.45, 11.227], [-5.936, 3.488, 11.079], [0.052, 4.341, 11.522], [-6.056, 8.525, 11.737], [0.349, 7.554, 11.844], [-0.556, 1.412, 11.95], [-3.936, 5.576, 11.959], [-2.075, 3.616, 12.702], [1.382, 5.747, 13.388], [-1.758, 7.566, 13.456], [-3.961, 10.161, 13.684], [-5.339, 4.954, 14.386], [0.12, 1.08, 14.464], [-2.733, 5.476, 14.807], [-0.078, 3.809, 14.693], [-5.487, 7.734, 14.687], [-0.257, 6.549, 15.154], [-2.882, 8.592, 15.305], [2.558, 4.753, 15.315], [2.31, 7.381, 16.217], [-0.326, 9.174, 16.228], [-7.245, 5.347, 16.332], [-4.604, 6.17, 16.736], [0.916, 2.248, 16.719], [-1.817, 4.191, 16.818], [0.764, 4.948, 17.553], [-2.053, 6.926, 17.574], [-4.799, 8.913, 17.545], [3.38, 5.805, 18.195], [0.626, 7.724, 18.204], [-2.105, 9.707, 18.202], [-0.874, 2.625, 18.937], [-3.669, 4.593, 18.916], [-6.424, 6.599, 18.941], [1.748, 3.445, 19.594], [-1.004, 5.411, 19.629], [-3.808, 7.379, 19.589], [1.623, 6.199, 20.292], [-1.154, 8.17, 20.285], [-3.934, 10.159, 20.266], [0.088, 1.096, 20.988], [-2.673, 3.074, 20.992], [-5.392, 5.012, 20.972], [-0.007, 3.866, 21.715], [-2.809, 5.84, 21.647], [-5.599, 7.843, 21.654], [2.605, 4.7, 22.468], [-0.136, 6.622, 22.381], [-2.964, 8.621, 22.313]]}}], "notes_on_the_results": {"notes": ["at electron barriers under 0.17 eV the Fermi level is inside r²SCAN's own conduction band, whose electrons may hold the barrier up", "in 2 of its 3 cells the two crystals have mixed, so the interface isn't abrupt: the barrier there is that of the mixed layer found, and not of the contact's own crystal and face, and the interface energy includes the heat of that reaction, as far as this thin cell and short search let it go", "the search could add or remove atoms at the chemical potentials given, as if from a reservoir, and the interface energy includes what that gained; had the two crystals been their only source, with pure elements left over or the alloy's proportions shifted, the same cells would give −0.03 J/m², or less if those elements reacted in turn", "the calculated gap is 0.2 to 0.4 eV narrower than the measured one"]}, "run_times": ["structure search with the learned potential PET-MAD, 4 runs (128 to 182 atoms): 461 to 876 s each on 16 vCPUs (AMD EPYC, Intel Xeon).", "r²SCAN relaxation in our DFT code, 2 runs (181 to 182 atoms): 186 to 436 s each on 60 vCPUs (AMD EPYC).", "r²SCAN single point in our DFT code (182 atoms): 654 s on 60 vCPUs (Intel Xeon).", "r²SCAN single point in our DFT code (181 atoms): 662 s on 60 vCPUs (Intel Xeon).", "r²SCAN relaxation in our DFT code (128 atoms): 196 s on 16 vCPUs (Intel Xeon).", "r²SCAN single point in our DFT code (128 atoms): 361 s on 16 vCPUs (AMD EPYC)."]}